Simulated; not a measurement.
{"formula": "Ti4ZnGaN2", "space_group": "P-6m2", "property": "electric field gradients and quadrupole couplings", "method": {"name": "r²SCAN", "program": "dft", "known_error": "In our tests on 74 crystals, 83 quadrupole couplings of various elements lay typically 10% from the measured ones, and within 25% four times in five, though small ones can be far off."}, "notes": ["The gradients are for atoms at rest. Vzz is the tensor's principal value of largest size. A coupling is the size of eQVzz/h, for the isotope's tabulated quadrupole moment Q (Stone, IAEA, INDC(NDS)-0833, 2021). A site's number counts its element's sites in the structure's order."], "caution": "Some of these results are doubtful; see the notes after them.", "structure": {"cell": {"a": 2.999, "c": 13.281}, "sites": [["Ti", "2g", 0, 0, 0.3372], ["Ti", "2h", "1/3", "2/3", 0.1654], ["Zn", "1a", 0, 0, 0], ["Ga", "1d", "1/3", "2/3", 0.5], ["N", "2i", "2/3", "1/3", 0.2501]], "relaxed_in": "r²SCAN", "starting_structure": "a calculated one from the Open Quantum Materials Database"}, "values": {"sites": {"Ti1": {"Vzz_1e21_V_per_m2": 0.99, "asymmetry": 0.0, "isotope": "49Ti", "quadrupole_coupling_size_MHz": 5.89, "highest_NQR_line_MHz": 1.26}, "Ti2": {"Vzz_1e21_V_per_m2": 1.73, "asymmetry": 0.0, "isotope": "49Ti", "quadrupole_coupling_size_MHz": 10.3, "highest_NQR_line_MHz": 2.22}, "Zn": {"Vzz_1e21_V_per_m2": -9.53, "asymmetry": 0.0, "isotope": "67Zn", "quadrupole_coupling_size_MHz": 28.1, "highest_NQR_line_MHz": 8.44}, "Ga": {"Vzz_1e21_V_per_m2": -14.9, "asymmetry": 0.0, "Vzz_axis": "along c", "isotope": "69Ga", "quadrupole_coupling_size_MHz": 61.6, "highest_NQR_line_MHz": 30.8}, "N": {"Vzz_1e21_V_per_m2": 0.07, "asymmetry": 0.0, "isotope": "14N", "quadrupole_coupling_size_MHz": 0.035, "highest_NQR_line_MHz": 0.026}}}, "ground_state": {"method": "r²SCAN", "program": "dft", "energy_above_hull_meV_per_atom": 17, "magnetic_order": "none"}, "notes_on_the_results": {"notes": ["By Löwdin's projections, Ga's p orbital along the axis of Vzz holds 1.09 electrons, and the two across it 0.67 each on average. These counts move charge from anions to cations, so they compare only between sites with like neighbours, and to about 0.03 electron. In our tests such counts followed large changes of a gradient, but not always those of about 10%.", "At Ti1, Ti2, Zn and N, a coarser mesh of k-points may change the gradient by up to a quarter, or by 0.04 × 10²¹ V/m² where it is small."]}, "run_times": {"this_property": ["r²SCAN single point with electric field gradients (8 atoms, 5,103 k-points): 21 s on 16 vCPUs (AMD EPYC).", "r²SCAN single point with electric field gradients (8 atoms, 2,205 k-points): 31 s on 4 vCPUs (AMD EPYC).", "r²SCAN single point (8 atoms, 1,156 k-points): 33 s on 4 vCPUs (AMD EPYC).", "Together these used 9.9 vCPU-minutes."]}}